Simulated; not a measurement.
{"formula": "In3AlSb4", "space_group": "P-43m", "property": "self-trapping of a carrier as a small polaron", "of": {"carrier": "electron"}, "method": {"name": "r²SCAN+rVV10 supercell at one k-point, searched from several distortions in PBEsol, with the carrier's self-interaction avoided by taking its energy from an orbital of the distorted, neutral cell and its forces from a run with a twentieth of it", "program": "VASP 6.6.1, with our DFT code for the permittivities", "known_error": "In 34 cases in oxides and halides, of which only three were free holes, it agreed with measurement on whether a carrier traps itself."}, "notes": ["A starting distortion around a single atom was calculated for In, and for no other element.", "The values leave out spin–orbit coupling.", "The remaining notes are on the crystal's structure and ground state.", "Without spin–orbit coupling, a narrow gap in r²SCAN+rVV10 of a compound of Sb, Te, Hg or Tl can be too wide as well as too narrow.", "With spin–orbit coupling a gap in r²SCAN+rVV10 is usually too narrow, so it needn't be nearer the real one than the gap without."], "values": {"trapping_energy_eV": 0.0}, "structure": {"cell": {"a": 6.427}, "sites": [["In", "3c", 0, 0.5, 0.5], ["Al", "1a", 0, 0, 0], ["Sb", "4e", 0.2415, 0.2415, 0.2415]], "relaxed_in": "r²SCAN+rVV10", "starting_structure": "an ordered model of a disordered alloy, made by putting other elements into a structure from the Materials Project or the Crystallography Open Database and relaxing it with the learned potential PET-OMat"}, "ground_state": {"method": "r²SCAN+rVV10", "program": "our DFT code", "energy_above_hull_meV_per_atom": 6, "magnetic_order": "none"}, "notes_on_the_results": {"notes": ["The supercell has 48 atoms, and its images lie 11.1 Å apart. In that cell, at one mean-value k-point, away from Γ, VASP relaxed one starting distortion with PBEsol, in which it never bound the electron, and then that one with r²SCAN+rVV10. In r²SCAN+rVV10, at that k-point, the undistorted cell's lowest empty orbital is 58% on In, 37% on Sb and 5% on Al, counting only what lies within spheres about the atoms, which would miss much of it if it is s-like.", "No self-trapped electron was found. From the likeliest starting structure it spread too far to count as localised in both functionals, even when the forces that it exerts on the atoms were artificially increased. So the trapping energy is given as 0. A large polaron, wider than the cell, isn't ruled out.", "The remaining notes are on the crystal's structure and ground state.", "Another structure of this formula, one built by analogy with a form of In₃GaSb₄, in space group I-42m, lies 5 meV per atom below the crystal."]}, "run_times": {"this_property": ["Our DFT code, r²SCAN single point, 2 runs (8 atoms): 11 s (32 k-points) and 18 s (128 k-points) on 4 vCPUs (Intel Xeon).", "Our DFT code, r²SCAN single point with band energies, 2 runs (8 atoms, 5×5×5 k-mesh): 15 s (bands at 14 k-points) and 20 s (bands at 36 k-points) on 4 vCPUs (Intel Xeon).", "Our DFT code, r²SCAN DFPT Γ-point phonons, permittivity and Born charges with their ground state (8 atoms, 128 k-points, 128-point k-mesh for the density and further k-points of its own for the field's response): 39 s on 16 vCPUs (AMD EPYC)."]}}